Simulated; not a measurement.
{"material": "amorphous SiO₂/largely crystalline HfO₂ with an oxide layer of Pb", "family": "dipole layers between amorphous silica and largely crystalline hafnia", "design": {"dopant": "Pb", "codopant": null, "share": 50}, "added_cations_1e14_per_cm2": {"Pb": 7.26}, "method": "Learned potentials made this structure. NEP89 quenched the two films, and PET-MAD relaxed them, and then, with every mass set to 25 u, melted the middle of the stack at 5000 K, held it at 3200 K for 4.5 ps, cooled it to 1400 K in 9 ps and then to 100 K, and relaxed it. r²SCAN at 500 eV (PAW, Γ point, dipole correction) then relaxed it for up to 12 steps, towards 0.12 eV/Å. Atoms tagged 0 stayed where the potentials put them, and those tagged 2 moved as one body. The undoped stacks' and crystalline oxides' values were calculated beforehand in the DFT code, with the same PAW files. A threshold shift is the vacuum step of a blank, which is the same stack with a layer of HfO₂, less this stack's.", "check_against_measurements": "This method missed its check: for six elements, differences between mean shifts were 0.32 V off, where 0.25 was allowed and predicting no change gives 0.44. That supports a large change's direction, and not its size. The other quantities are unchecked. No measured shift was compared for Pb.", "limits": "There is no silicon channel, gate metal or fixed charge, and the layer was put at the interface by hand. The potentials have no explicit long-range electrostatics. PET-MAD's energies favour large dipoles more than r²SCAN's do, so it probably exaggerates differences between layers. The slab's free faces can set its gap. The melt's height is fixed by an assumed volume for each oxide, which the added thickness mostly repeats.", "note": "This is one small glass. Its step scatters from glass to glass by 0.6 to 1.2 V, depending on the layer, so only the mean of many is a prediction. A state's shares are as the DFT code divides it among the atoms, and another division would give other shares.", "zero_of_the_shifts": "The blank only adds HfO₂ to HfO₂, which should shift nothing, yet its vacuum step lies 0.26 ± 0.05 V from that of the stack with no layer, for an unknown cause. So the zero of these shifts is unsure by about that much, and those from the blank were mostly more negative than the measured ones.", "threshold_shift_of_all_cells_V": {"mean": -0.876, "standard_error": 0.071, "cells": 128, "mean_from_the_stack_with_no_layer": -0.611}, "r2SCAN": {"vacuum_step_hafnia_less_silica_eV": -0.515, "slab_gap_eV": 2.644, "highest_filled_state_shares": {"O": 0.71, "Si": 0.01, "Hf": 0.02, "Pb": 0.26}, "lowest_empty_state_shares": {"O": 0.34, "Si": 0.01, "Hf": 0.01, "Pb": 0.63}, "threshold_shift_V": -0.032, "largest_force_left_eV_per_angstrom": 0.257, "dopants": {"Pb": {"effective_coordination_number": 2.71, "oxygen_bond_angstrom": 2.231, "share_of_its_oxygens_on_Si": 0.5, "share_of_its_oxygens_on_Hf": 0.5}}, "Si_O_Si_bridges": 44, "oxygens_on_one_Si": 8, "O_O_bonds": 0}, "structure_from_the_learned_potentials": {"cell_angstrom": [10.5, 10.5, 30.0], "elements": "O O Si Si O O O O O Si O O O Si Si Si O O Si O Si O O Si O Si O Si O O O O O O O Si Si O Si O Si Si Si O O O Si Si O Si O O O O Si O O Si O O O O O O Si O O O O O Si O Hf O O O O Hf Hf Hf O O O O O Hf O Hf O Hf O O O O Hf Hf O O Hf O O O Hf Hf Hf O O O O Hf O O Hf O O Hf Hf O O O O O O O O Hf O Hf O O O O Hf O O O Hf Hf O Hf O O Hf O O Pb O O O Pb Pb Pb Pb Pb Pb O O O Pb O", "tags": "0101110001010011111010110011101101100000001000010100000110111011010100112212122211112121211122221212111212221122211211221221111211121221222112121111111111111111", "positions_angstrom": [[4.548, 9.423, 6.427], [9.802, 3.407, 9.556], [1.286, 8.733, 9.036], [0.678, 2.565, 9.886], [1.419, 1.588, 14.814], [3.3, 0.566, 10.523], [8.358, 1.677, 8.597], [8.595, 7.397, 7.89], [8.01, 4.345, 7.702], [4.465, 6.342, 10.426], [7.079, 8.586, 5.937], [0.822, 1.503, 11.105], [4.397, 6.359, 8.814], [4.321, 5.8, 7.317], [5.593, 7.854, 12.493], [2.597, 0.708, 14.187], [8.846, 8.635, 10.193], [8.534, 5.044, 12.684], [9.555, 5.957, 11.864], [0.946, 1.65, 8.579], [9.358, 7.345, 9.332], [2.76, 8.645, 8.348], [5.874, 1.234, 9.826], [3.938, 3.087, 12.678], [8.089, 6.135, 5.711], [7.242, 4.876, 6.358], [6.409, 5.022, 15.279], [4.278, 1.688, 9.926], [3.786, 1.734, 13.552], [6.336, 0.711, 5.455], [4.661, 7.799, 11.151], [2.978, 5.9, 10.92], [6.229, 2.314, 7.494], [5.188, 6.665, 13.537], [2.574, 3.945, 12.645], [0.662, 1.818, 6.968], [0.393, 9.435, 6.361], [3.767, 2.085, 8.429], [6.037, 2.273, 5.897], [2.039, 2.406, 6.392], [8.977, 3.139, 8.166], [6.831, 1.205, 8.495], [1.87, 0.24, 11.265], [0.237, 0.528, 6.062], [6.647, 10.227, 7.874], [4.456, 2.57, 5.756], [3.451, 2.866, 7.011], [8.515, 8.534, 11.804], [1.895, 8.942, 5.919], [1.954, 4.776, 11.382], [9.952, 2.892, 6.883], [6.951, 3.549, 5.385], [3.434, 4.455, 7.294], [9.718, 8.455, 5.768], [8.378, 7.651, 6.303], [4.365, 2.797, 11.114], [1.757, 3.736, 10.141], [3.227, 8.516, 6.774], [8.41, 9.977, 12.48], [0.565, 5.372, 11.903], [2.074, 10.427, 12.823], [3.613, 6.975, 6.447], [5.212, 3.954, 13.227], [5.684, 5.434, 10.855], [6.135, 9.835, 6.377], [9.029, 6.048, 10.276], [0.512, 7.299, 9.212], [9.638, 7.502, 12.423], [0.296, 9.447, 7.974], [5.799, 5.492, 6.751], [5.16, 5.233, 14.332], [1.315, 9.455, 10.467], [1.534, 0.138, 23.085], [5.369, 8.892, 22.606], [9.262, 7.159, 20.606], [0.166, 0.142, 24.558], [1.231, 9.01, 18.957], [9.372, 1.888, 24.185], [1.534, 7.138, 23.084], [9.372, 8.886, 24.188], [4.054, 3.893, 20.148], [9.14, 5.379, 18.858], [1.127, 1.711, 18.905], [8.926, 1.88, 19.035], [5.414, 7.141, 24.564], [7.825, 7.131, 19.09], [8.226, 0.138, 24.614], [5.325, 5.415, 20.533], [2.646, 1.888, 22.802], [10.472, 5.434, 20.443], [7.921, 3.523, 17.142], [5.414, 9.253, 13.286], [0.167, 7.141, 24.559], [8.226, 3.638, 24.612], [4.119, 8.887, 24.189], [6.783, 7.138, 23.09], [2.71, 7.125, 17.068], [0.119, 5.394, 22.601], [2.554, 0.139, 19.405], [7.894, 1.888, 22.802], [3.775, 9.086, 18.796], [1.269, 0.151, 20.983], [7.904, 3.705, 19.182], [1.534, 3.638, 23.084], [5.159, 8.879, 20.43], [8.226, 7.137, 24.615], [5.415, 0.14, 24.563], [7.895, 5.389, 22.801], [3.654, 1.791, 18.909], [5.108, 1.929, 20.429], [7.897, 8.887, 22.802], [5.415, 3.64, 24.564], [4.118, 5.388, 24.19], [1.304, 3.523, 20.861], [1.278, 7.235, 20.92], [4.119, 1.887, 24.191], [7.775, 0.147, 19.199], [4.063, 6.993, 20.206], [0.12, 8.892, 22.602], [5.368, 5.393, 22.607], [6.538, 8.857, 19.026], [0.166, 3.639, 24.557], [2.974, 3.639, 24.612], [7.658, 0.193, 17.097], [3.997, 0.139, 20.809], [10.306, 1.867, 20.52], [6.518, 3.6, 20.93], [6.784, 0.137, 23.091], [6.484, 0.207, 20.871], [9.311, 3.698, 20.721], [7.915, 7.233, 17.05], [2.974, 0.138, 24.613], [2.437, 7.35, 19.031], [0.119, 1.893, 22.599], [2.648, 8.888, 22.798], [9.062, 8.973, 18.796], [9.37, 5.388, 24.186], [6.783, 3.638, 23.09], [5.368, 1.893, 22.606], [2.352, 3.456, 19.06], [9.223, 0.089, 20.747], [2.973, 7.138, 24.611], [10.361, 8.895, 20.486], [2.646, 5.388, 22.8], [1.886, 3.67, 17.122], [0.295, 2.193, 16.547], [6.564, 5.42, 18.987], [3.806, 5.075, 15.138], [6.518, 7.168, 20.963], [6.382, 2.048, 16.593], [1.828, 5.487, 15.725], [4.326, 8.554, 16.162], [6.575, 0.506, 12.955], [8.429, 5.324, 15.808], [7.088, 3.97, 11.386], [1.569, 5.452, 19.108], [6.395, 1.936, 18.881], [3.207, 10.205, 15.286], [9.046, 9.05, 16.493], [7.125, 7.721, 12.004]]}, "structure_after_r2SCAN": {"cell_angstrom": [10.5, 10.5, 30.0], "elements": "O O Si Si O O O O O Si O O O Si Si Si O O Si O Si O O Si O Si O Si O O O O O O O Si Si O Si O Si Si Si O O O Si Si O Si O O O O Si O O Si O O O O O O Si O O O O O Si O Hf O O O O Hf Hf Hf O O O O O Hf O Hf O Hf O O O O Hf Hf O O Hf O O O Hf Hf Hf O O O O Hf O O Hf O O Hf Hf O O O O O O O O Hf O Hf O O O O Hf O O O Hf Hf O Hf O O Hf O O Pb O O O Pb Pb Pb Pb Pb Pb O O O Pb O", "tags": "0101110001010011111010110011101101100000001000010100000110111011010100112212122211112121211122221212111212221122211211221221111211121221222112121111111111111111", "positions_angstrom": [[4.548, 9.423, 6.427], [9.818, 3.407, 9.549], [1.286, 8.733, 9.036], [0.705, 2.583, 9.88], [1.508, 1.758, 14.61], [3.327, 0.607, 10.516], [8.358, 1.677, 8.597], [8.595, 7.397, 7.89], [8.01, 4.345, 7.702], [4.556, 6.424, 10.4], [7.079, 8.586, 5.937], [0.858, 1.529, 11.104], [4.397, 6.359, 8.814], [4.321, 5.8, 7.317], [5.516, 8.039, 12.378], [2.711, 0.86, 14.107], [8.832, 8.625, 10.216], [8.706, 4.886, 12.572], [9.619, 5.924, 11.792], [0.946, 1.65, 8.579], [9.356, 7.356, 9.328], [2.76, 8.645, 8.348], [5.89, 1.243, 9.83], [4.012, 3.2, 12.593], [8.089, 6.135, 5.711], [7.242, 4.876, 6.358], [6.792, 5.555, 14.599], [4.301, 1.719, 9.914], [3.925, 1.83, 13.426], [6.336, 0.711, 5.455], [4.703, 7.955, 10.965], [3.116, 5.91, 10.95], [6.229, 2.314, 7.494], [4.878, 6.882, 13.352], [2.606, 3.992, 12.619], [0.662, 1.818, 6.968], [0.393, 9.435, 6.361], [3.767, 2.085, 8.429], [6.037, 2.273, 5.897], [2.039, 2.406, 6.392], [8.977, 3.139, 8.166], [6.831, 1.205, 8.495], [1.911, 0.262, 11.259], [0.237, 0.528, 6.062], [6.647, 10.227, 7.874], [4.456, 2.57, 5.756], [3.451, 2.866, 7.011], [8.511, 8.523, 11.833], [1.895, 8.942, 5.919], [2.032, 4.815, 11.328], [9.952, 2.892, 6.883], [6.951, 3.549, 5.385], [3.434, 4.455, 7.294], [9.718, 8.455, 5.768], [8.378, 7.651, 6.303], [4.393, 2.91, 11.016], [1.788, 3.763, 10.106], [3.227, 8.516, 6.774], [8.504, 9.957, 12.545], [0.666, 5.478, 11.802], [2.182, 10.461, 12.807], [3.613, 6.975, 6.447], [5.262, 4.129, 13.074], [5.854, 5.624, 10.81], [6.135, 9.835, 6.377], [9.033, 6.039, 10.235], [0.512, 7.299, 9.212], [9.6, 7.445, 12.419], [0.296, 9.447, 7.974], [5.799, 5.492, 6.751], [5.303, 5.481, 14.123], [1.334, 9.479, 10.458], [1.666, 0.817, 22.39], [5.501, 9.571, 21.911], [9.397, 7.834, 19.911], [0.297, 0.821, 23.863], [1.367, 9.639, 18.252], [9.503, 2.567, 23.49], [1.665, 7.817, 22.389], [9.503, 9.566, 23.493], [4.175, 4.574, 19.422], [9.249, 6.039, 18.18], [1.22, 2.36, 18.188], [9.043, 2.547, 18.361], [5.546, 7.82, 23.869], [7.954, 7.806, 18.411], [8.358, 0.817, 23.918], [5.439, 6.088, 19.843], [2.778, 2.567, 22.106], [10.587, 6.1, 19.761], [8.031, 4.169, 16.542], [5.374, 9.473, 13.108], [0.298, 7.82, 23.863], [8.357, 4.318, 23.917], [4.25, 9.566, 23.494], [6.914, 7.817, 22.395], [3.097, 7.571, 16.562], [0.25, 6.073, 21.906], [2.677, 0.796, 18.66], [8.026, 2.568, 22.106], [3.923, 9.714, 18.16], [1.408, 0.822, 20.265], [8.01, 4.375, 18.554], [1.665, 4.317, 22.389], [5.302, 9.569, 19.766], [8.357, 7.816, 23.92], [5.546, 0.819, 23.867], [8.026, 6.068, 22.106], [3.76, 2.468, 18.192], [5.197, 2.614, 19.729], [8.028, 9.567, 22.107], [5.546, 4.319, 23.869], [4.25, 6.067, 23.495], [1.436, 4.166, 20.156], [1.398, 7.91, 20.254], [4.251, 2.566, 23.496], [7.897, 0.812, 18.509], [4.185, 7.672, 19.618], [0.251, 9.572, 21.906], [5.5, 6.072, 21.912], [6.64, 9.523, 18.31], [0.297, 4.319, 23.861], [3.105, 4.318, 23.917], [7.782, 0.846, 16.384], [4.108, 0.83, 20.089], [10.435, 2.525, 19.835], [6.629, 4.28, 20.245], [6.915, 0.816, 22.395], [6.607, 0.857, 20.18], [9.437, 4.363, 20.056], [8.085, 7.898, 16.373], [3.106, 0.817, 23.918], [2.58, 7.984, 18.431], [0.25, 2.572, 21.904], [2.779, 9.568, 22.103], [9.182, 9.656, 18.125], [9.502, 6.067, 23.491], [6.914, 4.318, 22.395], [5.499, 2.573, 21.911], [2.449, 4.116, 18.345], [9.344, 0.758, 20.066], [3.105, 7.817, 23.916], [10.494, 9.574, 19.79], [2.778, 6.068, 22.104], [1.79, 4.364, 16.474], [0.225, 2.838, 15.965], [6.678, 6.107, 18.299], [4.196, 5.138, 15.219], [6.662, 7.85, 20.267], [6.484, 2.75, 15.936], [2.25, 6.068, 15.096], [4.778, 8.996, 15.938], [6.715, 0.622, 12.94], [8.758, 5.939, 15.328], [7.126, 4.018, 11.283], [1.68, 6.117, 18.467], [6.506, 2.584, 18.216], [3.352, 10.502, 15.287], [9.249, 9.718, 15.806], [7.086, 7.797, 12.077]]}, "run_times": ["melt and quench of 2 cells with the learned potential PET-MAD, 64 runs (160 atoms): 1,930 to 5,071 s each on 4 vCPUs (AMD EPYC, Intel Xeon).", "r²SCAN relaxation, 128 runs (160 atoms): 90 to 915 s each on 16 vCPUs (AMD EPYC, Intel Xeon).", "HSE06 single point, 4 runs (160 atoms): 415 to 471 s each on 16 vCPUs (AMD EPYC)."]}